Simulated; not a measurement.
{"film": "amorphous Ga–Zn oxide (Ga:Zn = 5:1)", "defect": "an oxygen vacancy", "method": "Plane-wave PAW DFT in VASP 6.6.1, with the potentials In_d, Ga_d_GW, Zn, O and H, at 450 eV, in a periodic amorphous cell of about 72 metal atoms, made self-consistent at the one k-point (¼, ¼, ¼). Each run begins with a rough one in PBEsol, which in a charged cell gives a BRMIX warning, as it starts from neutral atoms. Every run is a single point at a structure that r²SCAN relaxed in our DFT code, in a cell that a learned potential had quenched. A defect's structure is a minimum from a search about one site. It needn't be the lowest there, nor its charge the stable one. The cell has one defect for about 100 O, and a uniform background cancels any charge. Its O are matched to the perfect film's by the least movement, which also names any vacant site, and a distance from the defect is from the nearest of that site and its H. The O K edge is the absorption of X-rays by one O's 1s electron, in the dipole approximation, as the mean of three polarisations. The cell is made self-consistent, without spin, with a whole 1s electron or half of one taken from that O and from the cell, in the meta-GGA r²SCAN or LAK. With that density held, the empty levels are found at four special k-points. A line's energy is its level, plus the cost in total energy of the whole hole in the same functional, plus one constant for each method, which puts crystalline ZnO's highest peak at 537.6 eV, the median of seven published spectra, which span 1.1 eV. Lines are Gaussians, 1 eV wide at half height, and there are no vibrations or excitations of a second electron. Everything is for 528 to 548 eV. The edge is where the cross-section first reaches 0.25 Mb, the mean energy is weighted by it, and a peak is a maximum that stands out by 3% of the highest. An initial-state shift is the depth of r²SCAN's 1s level with no hole, less the mean in the perfect cell. For that, the levels of the half of the atoms that lie furthest from the defect are aligned with the perfect cell's. The O is the hydroxyl's, or at a vacancy the one within 4 Å whose level the vacancy changes most, up or down. It's compared with the O at the same site of the perfect film. A film's spectrum would be the mean over all its O. The initial-state shifts aren't corrected for the charged defect's periodic images or background. In, Ga and Zn count as bonded to O within 2.65, 2.35 and 2.5 Å, and to H within 2.45, 2.2 and 2.25, and H to O within 1.3.", "film's_making": "The film is modelled by 8 cubic, periodic and stoichiometric cells of 174 atoms, with no surface and no hydrogen of their own. A learned potential cooled each from a melt, at 10 K/ps from 1,900 to 700 K, at no pressure. r²SCAN relaxed the cells to zero pressure, though a cube keeps a shear stress of about 1 GPa, and aged them: it put a vacancy (neutral, and +2) or a proton at each O, or a hydride beside each metal atom, relaxed, undid that and relaxed again, and kept any form that was over 0.04 eV lower with no O–O or metal–metal bond. A wider search can still find lower ones. A sputtered or ALD film isn't made so, and its structure may differ.", "known_errors": "At three sites in r²SCAN with a whole hole, a 3×3×3 mesh in place of the four k-points changed the cross-section by 1% on average, and moved the edge and peaks by at most 0.1 eV, though a faint peak can come or go. No larger cell was tried, and no second code has repeated a spectrum.", "lab_check": "Six measured peaks of crystalline β-Ga₂O₃, In₂O₃ and Mg(OH)₂ were compared with our nearest ones. On the scale that we had fixed beforehand, from the highest peaks of ZnO and MgO, r²SCAN's with a whole hole were 1.0 eV off on average, or 30% of the peaks' spacing, which misses our bar of 15%. That matched different peaks of MgO, so after seeing the spectra we set the scale here on ZnO alone. On it the miss is 0.5 eV (15%) with a whole hole in either functional, which is no fresh test. Half a hole does as well on the oxides, but gives no separate first peak in the hydroxide. The heights weren't checked, and we found no measured spectrum of a film like these or of a defect.", "series": "O K edges: oxygen vacancies in amorphous Ga–Zn oxide (Ga:Zn = 5:1)", "cell": {"name": "cell 3, site 147", "atoms_with_no_defect": "Ga60 Zn12 O102", "side_Å": 12.83, "film's_density_g/cm³": 5.2}, "charge": "+2", "metals_about_the_vacant_site_in_the_perfect_film": "Ga2Zn2", "atoms_within_4_Å_of_the_defect_or_described_below,_by_their_numbers_in_this_cell,_xyz_in_Å": "the vacant site: 0.00 0.00 0.00; O 134: 0.71 0.83 -1.82; Ga 17: 1.42 1.69 -0.21; Ga 19: 1.00 -1.03 -1.95; Zn 64: 1.21 -1.80 1.26; O 172: 0.03 -0.54 2.48; O 144: -1.40 -2.23 0.20; O 124: 1.43 -2.20 -0.56; Zn 61: -2.67 -0.70 0.30; O 108: 2.85 0.58 -0.25; O 142: -2.81 1.07 -0.74; O 86: 1.57 2.04 1.82; O 79: -0.47 -1.69 -2.71; Ga 54: 1.40 0.63 3.06; Ga 7: -1.57 0.37 3.12; O 111: 2.66 -0.56 2.26; O 72: 1.15 3.31 -0.83; Ga 4: -1.69 -2.71 -1.69; O 169: -2.98 -0.02 2.11; O 133: -3.05 -1.36 -1.98; Ga 15: -2.98 0.42 -2.47; O 99: 2.68 -1.01 -2.72; O 146: -1.01 2.12 3.20", "about_this_form": ["A wider search in r²SCAN has since found a lower form at this site and charge."], "O": "atom 86", "is": "the most changed O within 4 Å", "neighbours_(and_how_many_O_each_metal_has)": "Ga at 1.89 Å (4 O), Ga at 1.93 Å (4 O), Ga at 2.07 Å (4 O)", "from_the_defect_Å": 3.15, "in_the_perfect_film": "Ga at 1.83 Å (4 O), Ga at 1.84 Å (4 O)", "moved_from_there_Å": 0.21, "initial-state_shift_in_r²SCAN_eV": 1.06, "of_which_the_change_from_the_perfect_film_eV": 1.07, "absorption_in_the_perfect_film": {"cross-section_in_Mb_at_every_0.5_eV_from_528_eV": {"r²SCAN, whole hole": "0.00 0.00 0.00 0.00 0.00 0.00 0.02 0.10 0.20 0.31 0.56 0.94 1.32 1.35 1.07 0.74 0.59 0.64 0.86 0.98 0.96 0.88 0.72 0.54 0.43 0.37 0.32 0.32 0.39 0.41 0.36 0.29 0.26 0.25 0.23 0.23 0.24 0.25 0.27 0.30 0.32", "r²SCAN, half a hole": "0.00 0.00 0.00 0.00 0.00 0.01 0.03 0.08 0.15 0.27 0.45 0.74 1.07 1.30 1.24 0.94 0.72 0.77 0.94 1.08 1.25 1.30 1.04 0.79 0.63 0.49 0.42 0.48 0.55 0.52 0.42 0.36 0.33 0.29 0.27 0.27 0.26 0.29 0.31 0.32 0.35", "LAK, whole hole": "0.00 0.00 0.00 0.00 0.00 0.00 0.03 0.11 0.19 0.30 0.55 0.93 1.30 1.32 1.03 0.72 0.58 0.64 0.84 0.94 0.92 0.84 0.69 0.52 0.42 0.36 0.32 0.31 0.38 0.41 0.35 0.29 0.26 0.25 0.23 0.23 0.24 0.25 0.27 0.29 0.32"}, "peaks_in_eV_(and_Mb)": {"r²SCAN, whole hole": "534.3 (1.39), 537.6 (0.98), 542.3 (0.42)", "r²SCAN, half a hole": "534.6 (1.32), 538.3 (1.32), 542.1 (0.56)", "LAK, whole hole": "534.2 (1.36), 537.6 (0.94), 542.3 (0.41)"}, "edge_eV": {"r²SCAN, whole hole": 532.28, "r²SCAN, half a hole": 532.43, "LAK, whole hole": 532.33}, "mean_energy_eV": {"r²SCAN, whole hole": 538.05, "r²SCAN, half a hole": 538.45, "LAK, whole hole": 538.06}}, "absorption_with_the_defect": {"cross-section_in_Mb_at_every_0.5_eV_from_528_eV": {"r²SCAN, whole hole": "0.00 0.00 0.00 0.00 0.00 0.00 0.00 0.02 0.08 0.33 0.89 1.09 1.03 1.13 1.12 0.90 0.71 0.66 0.65 0.77 0.92 0.87 0.77 0.67 0.58 0.54 0.49 0.44 0.39 0.39 0.40 0.35 0.30 0.27 0.26 0.23 0.22 0.24 0.26 0.28 0.31", "r²SCAN, half a hole": "0.00 0.00 0.00 0.00 0.00 0.00 0.00 0.03 0.10 0.31 0.62 0.83 1.00 1.15 1.19 1.10 0.94 0.74 0.71 0.90 1.05 1.12 1.12 0.96 0.80 0.69 0.66 0.61 0.58 0.57 0.51 0.42 0.36 0.33 0.29 0.27 0.27 0.28 0.30 0.33 0.35", "LAK, whole hole": "0.00 0.00 0.00 0.00 0.00 0.00 0.01 0.05 0.13 0.45 0.91 0.94 0.92 1.07 1.08 0.89 0.72 0.66 0.64 0.73 0.87 0.83 0.76 0.67 0.56 0.52 0.49 0.44 0.39 0.38 0.38 0.34 0.29 0.27 0.25 0.23 0.22 0.24 0.26 0.29 0.31"}, "peaks_in_eV_(and_Mb)": {"r²SCAN, whole hole": "533.4 (1.10), 534.7 (1.15), 538.1 (0.92)", "r²SCAN, half a hole": "534.8 (1.20), 538.7 (1.14)", "LAK, whole hole": "533.2 (0.97), 534.8 (1.10), 538.1 (0.87)"}, "edge_eV": {"r²SCAN, whole hole": 532.4, "r²SCAN, half a hole": 532.39, "LAK, whole hole": 532.27}, "mean_energy_eV": {"r²SCAN, whole hole": 538.2, "r²SCAN, half a hole": 538.61, "LAK, whole hole": 538.19}}, "change_from_the_perfect_film_eV": {"edge": {"r²SCAN, whole hole": 0.12, "r²SCAN, half a hole": -0.04, "LAK, whole hole": -0.06}, "mean energy": {"r²SCAN, whole hole": 0.15, "r²SCAN, half a hole": 0.16, "LAK, whole hole": 0.13}}, "run_times": ["r²SCAN ground state, with core levels and field gradients, in VASP, 2 runs (173 to 174 atoms): 633 to 900 s each on 16 vCPUs (AMD EPYC, Intel Xeon).", "r²SCAN single point with a core hole, and its absorption at that density, in VASP, 2 runs (173 to 174 atoms): 1,579 to 1,698 s each on 16 vCPUs (Intel Xeon).", "r²SCAN single point with half a core hole, and its absorption at that density, in VASP, 2 runs (173 to 174 atoms): 1,701 to 3,427 s each on 16 vCPUs (Intel Xeon).", "LAK single point with a core hole, and its absorption at that density, in VASP, 2 runs (173 to 174 atoms): 1,613 to 1,937 s each on 16 vCPUs (AMD EPYC, Intel Xeon).", "LAK ground state, with core levels and field gradients, in VASP, 2 runs (173 to 174 atoms): 661 to 812 s each on 16 vCPUs (AMD EPYC)."]}